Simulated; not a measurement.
{"formula": "BaO", "space_group": "Fm-3m", "property": "point defect", "of": {"defect": "La on Ba's site"}, "method": {"name": "r²SCAN supercell at one k-point, searched from several starting structures in PBEsol, relaxed in VASP, given its energies by single points in our DFT code, corrected for its size, and set against HSE06's band edges", "program": "VASP 6.6.1 for the supercells' structures, with our DFT code for their energies, our DFT code for the band edges and the permittivity, and pydefect 0.10.1 for the correction", "known_error": "Twenty donors' levels were 0.15 eV from measured ones on average, but the seven deeper than 0.1 eV were 0.4 off and the worst 1.4; formation energies were 0.5 eV off for Schottky and Frenkel pairs, nearly all in halides, and a like calculation of neutral oxygen vacancies was 0.8 eV off. All those tests but the oxygen vacancies' had VASP's energies for the supercells, and not our DFT code's. The cells weren't relaxed again in our DFT code, which would usually change the energies only slightly."}, "notes": ["Charges from +1 to −1 were calculated, in a supercell of 54 atoms whose images lie 11.8 Å apart. There, at one mean-value k-point, away from Γ, VASP relaxed seven defect structures with PBEsol, and then, with r²SCAN, the best at each charge that the defect held. A relaxation stops, often at its first step in the second functional, once it is predicted to gain under 4 meV more in the first or 8 meV in the second, and that gain is counted. One that runs out of steps may have up to 50 meV left. The size correction (after Kumagai and Oba) uses a static permittivity of 59.", "The remaining notes are on the crystal's structure and ground state.", "The gap in r²SCAN is typically 20 to 30% too narrow, by our tests."], "caution": "Some of these results are doubtful; see the notes after them.", "structure": {"cell": {"a": 5.544}, "sites": [["Ba", "4a", 0, 0, 0], ["O", "4b", 0.5, 0.5, 0.5]], "relaxed_in": "r²SCAN", "starting_structure": "a measured one from the Crystallography Open Database"}, "values": {"host_band_gap_eV": 3.32, "stable_charges": [1, 0], "further_charges_may_be_stable": true, "transition_levels": [{"charges": "+1/0", "above_valence_band_eV": 3.32, "below_conduction_band_eV": 0.0, "kind": "shallow donor"}], "formation_energy_with_fermi_level_at_valence_band_top_eV": {"+1": -3.21, "0": 0.11}, "formation_energy_with_fermi_level_in_mid_gap_eV": -1.55, "growth_for_these_energies": {"favours_the_defect": "most", "chemical_potentials_from_elements_at_0_K_eV": {"La": -1.06, "Ba": -0.06}, "in_equilibrium_with": ["solid Ba₂O from our own calculations", "solid BaLa₂O₄ from the Materials Project"]}}, "ground_state": {"method": "r²SCAN", "program": "our DFT code", "energy_above_hull_meV_per_atom": 0, "magnetic_order": "none"}, "notes_on_the_results": {"notes": ["Aligned by the mean electrostatic potential, HSE06's valence-band top lies 0.71 eV below r²SCAN's, and its conduction-band bottom 0.29 eV above r²SCAN's, whose gap is 2.32 eV with the supercell's settings. Unless it is said below, a deep level stays put while those edges move, so its depth changes by that edge's shift.", "The formation energies and levels are from single points in our DFT code with r²SCAN, at the same k-point, on the structures that VASP relaxed: the perfect cell's and the defect's at a charge of +1. The elements' energies are our DFT code's too, as the chemical potentials are. The structures, the spins, the orbitals that decide which states count and the band masses are VASP's. So are r²SCAN's own gap and band edges above.", "The level (+1/0) is shallow: no deeper state of its electron was found by a search that began in PBEsol, and a hydrogen-like model with a calculated band mass of 0.47 free-electron masses binds it by under 0.01 eV.", "At a charge of +1, it has 6 O at 2.51 Å, where Ba had 6 O at 2.77 Å.", "Where La has a partly filled d or f shell, its levels are less sure, since r²SCAN misplaces such a shell. At a charge of −1 the extra electrons spread widely from each of the search's usual starting structures that settled in PBEsol, whose conduction band lies too low. So three distorted starting structures were relaxed again at a k-point where that band lies 0.32 eV higher. None gave a settled structure with those electrons localised in the gap. A DX centre isn't ruled out.", "O₂ is taken as no richer than at 1000 K and 1 bar, and all else is at 0 K. With the Fermi level less than 3.21 eV above the valence-band top its energy is below zero, so it would form until it had pushed the Fermi level back.", "Only the nearest neighbours are listed, so longer bonds may be left out. HSE06 often makes so wide a gap too narrow, by a few tenths of an eV or, in the widest, by over 2 eV, so levels may lie further from one edge or both than is given, and one just inside the true gap may be missed. The edges' error also passes into the formation energies of charged states, and of those with a shallow or localised carrier."]}, "run_times": {"this_property": ["Our DFT code, r²SCAN single point, 3 runs: from 3 s (2 atoms, 6×6×6 k-mesh) to 14 s (54 atoms, 1 k-point, charged cell) on 4 vCPUs (Intel Xeon), summing to 23 s.", "Our DFT code, HSE06 single point (2 atoms, 6×6×6 k-mesh): 3 s on 16 vCPUs (AMD EPYC).", "Our DFT code, r²SCAN single point with band energies (2 atoms, 432 k-points, bands at 4 k-points): 3 s on 4 vCPUs (Intel Xeon).", "Our DFT code, r²SCAN DFPT Γ-point phonons, permittivity and Born charges with their ground state (2 atoms, 7×7×7 k-mesh, further k-points of its own for the field's response): 7 s on 4 vCPUs (Intel Xeon).", "pydefect, finite-size charge corrections, 6 runs: 1 to 2 s each on 4 vCPUs (AMD EPYC), summing to 9 s.", "Its runs, timed or not, include those on the perfect crystal, and any on an element, but not those behind its hull of competing phases."]}}